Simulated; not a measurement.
{"formula": "BaCu2P2S6", "space_group": "P-1", "property": "orbital make-up of the electronic states", "method": {"name": "r²SCAN, with Löwdin's projections of the states", "program": "our DFT code", "known_error": "In our tests on 61 crystals, our DFT code and VASP agreed within 0.05 eV on a centre and 1 point on a share nine times in ten, but another choice of orbitals often changes a share by 10 to 60% of itself, and typically moves a centre by 0.1 eV, or by 0.3 for an early metal's d and 0.7 for a metal's p."}, "notes": ["Our DFT code projects the states on free atoms' orbitals, made orthogonal by Löwdin's method, and our own script averages over energy, so counts and shares are approximate.", "A shell's centre is the mean energy of the middle 80% of its filled states, over all its element's atoms, and its marks are the means around their 10% and 90% points. Its count includes its share of the bonds, so a formally empty shell has one too.", "Energies are from the valence-band top, and states are counted down to −12 eV, or −17 for Ba 5p, P 3p and S 3p. A shell may have gaps between its marks, so its centre is a mean and needn't be a level. Weight in a distant band can pull a mark far out, and the centre too.", "The shares of the highest filled and the lowest empty state are means over any states that are degenerate with them. Those within 0.3 eV can differ, since a flatter band nearby can outweigh that state.", "The rest of the states lies in shells that aren't named, such as most elements' outer s, or in no orbital, as between the atoms. Most metals' empty p shells aren't projected on, so their neighbours' counts and shares take in part of that weight.", "The empty d shell of Ba is projected on for the shares, and not for the counts.", "The d shell of Ba is wide enough to take in part of the neighbours' states, so its weight in the filled states can be too high.", "These states are calculated without spin–orbit coupling, which would split Ba 5p.", "The remaining notes are on the crystal's structure and ground state.", "r²SCAN puts Cu's and Ag's filled d levels too high, so such a compound's gap is typically 0.6 to 1.1 eV too narrow, and can close."], "values": {"filled_shells": {"Ba 5p": {"electrons_per_atom": 6.0, "centre_eV": -13.27, "lower_mark_eV": -14.0, "upper_mark_eV": -12.9}, "Cu 3d": {"electrons_per_atom": 9.8, "centre_eV": -1.5, "lower_mark_eV": -3.3, "upper_mark_eV": -0.4}, "P 3p": {"electrons_per_atom": 2.9, "centre_eV": null, "lower_mark_eV": null, "upper_mark_eV": -2.9}, "S 3p": {"electrons_per_atom": 4.8, "centre_eV": -3.46, "lower_mark_eV": -6.8, "upper_mark_eV": -0.8}}, "shares_within_0.3_eV_of_the_valence_band_top_percent": {"Cu 3d": 51, "S 3p": 42, "Ba 5d": 1, "P 3p": 1, "the rest": 4}, "shares_within_0.3_eV_of_the_conduction_band_bottom_percent": {"S 3p": 27, "Ba 5d": 25, "P 3p": 6, "Cu 3d": 3, "the rest": 39}, "shares_of_the_highest_filled_state_percent": {"S 3p": 51, "Cu 3d": 45, "P 3p": 1, "the rest": 4}, "shares_of_the_lowest_empty_state_percent": {"S 3p": 30, "Ba 5d": 25, "Cu 3d": 3, "P 3p": 3, "the rest": 39}}, "structure": {"cell": {"a": 6.139, "b": 6.161, "c": 8.112, "alpha": 70.87, "beta": 80.43, "gamma": 62.43}, "sites": [["Ba", "1a", 0, 0, 0], ["Cu", "2i", 0.2182, 0.0914, 0.3797], ["P", "2i", 0.4997, 0.5032, 0.3581], ["S", "2i", 0.195, 0.8228, 0.6596], ["S", "2i", 0.1921, 0.4873, 0.3172], ["S", "2i", 0.4969, 0.8434, 0.2115]], "relaxed_in": "r²SCAN", "starting_structure": "a calculated one from the Alexandria database"}, "ground_state": {"method": "r²SCAN", "program": "our DFT code", "energy_above_hull_meV_per_atom": 77, "magnetic_order": "none"}, "notes_on_the_results": {"notes": ["Part of P 3p lies far down, among the s bands, which pull its lower mark down to −14.0 eV, and can pull its centre too, which comes out at −7.75 eV, so neither is given as a value.", "The highest energy at which Ba 5p holds most of the states is −12.75 eV, and the next band begins 2.05 eV above that."]}, "run_times": {"this_property": ["Our DFT code, r²SCAN single point with density of states, 2 runs (11 atoms, 100 k-points, 880-point k-mesh for the density of states): 40 s each on 16 vCPUs (AMD EPYC).", "Of these, the runs added for the analysis of the shells (methods run: r²SCAN) used 11 vCPU-minutes.", "Of these, the runs added for the analysis of the band edges (methods run: r²SCAN) used 11 vCPU-minutes.", "A calculation may also rest on runs that weren't added for it."]}}